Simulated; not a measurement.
{"material": "Au(111) on SrVO₃(110) (cubic perovskite structure)", "family": "metal films on metallic oxides", "design": {"metal": "Au(111)", "substrate": "SrVO3(110)"}, "interface": "Au(111) on SrVO₃(110) (cubic perovskite structure)", "metal_structure": "fcc", "model": "A clean film on a clean face, at 0 K. It is strained to a common cell with at least six of its atoms to a layer, and never to a smaller one or a multiple of that, even where the two lattices match, so it usually meets the face at many different sites. The work of adhesion is the work to part them, or twice the metal's surface energy if that is less. The contact angle follows from it by the Young–Dupré equation.", "method": "r²SCAN+rVV10 with PAW at 450 eV, in the DFT code. The learned potential PET-MAD searched for the face's reconstruction and the film's placing, and DFT relaxed the lowest that it found, with the ceramic's lower half held and the film's outer layers rigid. There is no dipole correction. Each material's crystal and surface energy, and an insulator's band edges, were calculated once beforehand, and aren't among this design's timed runs.", "check_against_measurements": {"summary": "No measurement of wetting was found for these crystals, so the values are unchecked. On insulating oxides and halides, the same method's changes were 0.73 J/m² off, against 0.84 for predicting none.", "properties": {}}, "warnings": ["This face is polar, so half of its outermost plane was moved to the slab's other side. A real one may be compensated otherwise."], "caution": "Some of these results are doubtful; see the notes after them.", "work_of_adhesion_J_per_m2": 0.79, "work_to_part_J_per_m2": 0.79, "work_to_part_before_sides_relax_J_per_m2": 0.89, "work_to_part_by_PET_MAD_J_per_m2": 0.34, "given_back_as_sides_relax_J_per_m2": {"film": 0.04, "ceramic": 0.07}, "contact_angle_degrees": 111, "metal_surface_energy_J_per_m2": 1.22, "ceramic_surface_energy_mean_of_both_faces_J_per_m2": 1.66, "first_layer_above_highest_ceramic_atom_angstrom": 2.22, "first_layer_to_nearest_ceramic_atom": {"Au–O": {"least_angstrom": 2.42, "mean_angstrom": 2.93, "film_atoms": 11, "film_atoms_near_the_least": 4, "near_means_within_angstrom": 0.35}, "Au–V": {"least_angstrom": 3.36, "mean_angstrom": 3.85, "film_atoms": 11, "film_atoms_near_the_least": 4, "near_means_within_angstrom": 0.35}, "Au–Sr": {"least_angstrom": 3.31, "mean_angstrom": 3.73, "film_atoms": 11, "film_atoms_near_the_least": 5, "near_means_within_angstrom": 0.35}}, "in_the_top_angstrom_of_a_cell_of_the_bare_face": "1 O", "area_angstrom2": 82.5, "film_principal_strains": [0.0478, -0.0174], "angle_as_laid_between_film_shortest_in_plane_bond_and_face_shortest_repeat_degrees": 19.5, "k_mesh": [3, 3, 1], "crystals": ["SrVO₃ is indexed in Pm-3m, with a = 3.818 Å, as DFT relaxed it. It started from the Crystallography Open Database's entry 1512117, which PET-MAD relaxed first."], "structure_relaxed_by_PET_MAD": {"cell_angstrom": [[0.0, 7.636, 0.0], [-10.798, 0.0, 0.0], [0.0, 0.0, 30.798]], "elements": ["O", "O", "O", "O", "V", "V", "V", "V", "O", "O", "O", "O", "Sr", "Sr", "Sr", "Sr", "O", "O", "O", "O", "O", "O", "O", "O", "V", "V", "V", "V", "O", "O", "O", "O", "Sr", "Sr", "Sr", "Sr", "O", "O", "O", "O", "O", "O", "O", "O", "V", "V", "V", "V", "O", "O", "O", "O", "Sr", "Sr", "Sr", "Sr", "O", "O", "O", "O", "O", "O", "O", "O", "V", "V", "V", "V", "O", "O", "O", "O", "Sr", "Sr", "Sr", "Sr", "O", "O", "O", "O", "Au", "Au", "Au", "Au", "Au", "Au", "Au", "Au", "Au", "Au", "Au", "Au", "Au", "Au", "Au", "Au", "Au", "Au", "Au", "Au", "Au", "Au", "Au", "Au", "Au", "Au", "Au", "Au", "Au", "Au", "Au", "Au", "Au", "Au", "Au", "Au", "Au", "Au", "Au", "Au", "Au", "Au", "Au", "Au"], "positions_angstrom": [[-1.288, 1.91, 5.5], [-6.688, 1.91, 5.5], [-1.288, 5.728, 5.5], [-6.688, 5.728, 5.5], [-2.525, 1.918, 6.653], [-7.924, 1.918, 6.653], [-2.525, 5.735, 6.653], [-7.924, 5.735, 6.653], [-2.823, 7.634, 6.605], [-8.222, 7.634, 6.605], [-2.823, 3.816, 6.605], [-8.222, 3.816, 6.605], [-0.014, 0.004, 6.672], [-5.414, 0.004, 6.672], [-0.014, 3.822, 6.672], [-5.414, 3.822, 6.672], [-1.47, 1.909, 8.088], [-6.87, 1.909, 8.088], [-1.47, 5.727, 8.088], [-6.87, 5.727, 8.088], [-4.181, 1.909, 7.831], [-9.58, 1.909, 7.831], [-4.181, 5.727, 7.831], [-9.58, 5.727, 7.831], [-0.019, 1.908, 9.356], [-5.418, 1.908, 9.356], [-0.019, 5.726, 9.356], [-5.418, 5.726, 9.356], [-0.011, 0.0, 9.327], [-5.41, 0.0, 9.327], [-0.011, 3.818, 9.327], [-5.41, 3.818, 9.327], [-2.765, 0.0, 9.336], [-8.165, 0.0, 9.336], [-2.765, 3.818, 9.336], [-8.165, 3.818, 9.336], [-4.049, 1.909, 10.686], [-9.449, 1.909, 10.686], [-4.049, 5.727, 10.686], [-9.449, 5.727, 10.686], [-1.35, 1.909, 10.686], [-6.749, 1.909, 10.686], [-1.35, 5.727, 10.686], [-6.749, 5.727, 10.686], [-2.716, 1.908, 12.046], [-8.121, 1.911, 12.042], [-2.714, 5.728, 12.05], [-8.119, 5.727, 12.049], [-2.703, 7.636, 12.051], [-8.107, 7.638, 12.054], [-2.703, 3.818, 12.052], [-8.104, 3.819, 12.049], [-0.06, 7.636, 12.045], [-5.456, 7.632, 12.037], [-0.061, 3.821, 12.042], [-5.457, 3.819, 12.035], [-1.484, 1.907, 13.555], [-6.884, 1.912, 13.548], [-1.487, 5.726, 13.553], [-6.892, 5.727, 13.546], [-4.159, 1.908, 13.282], [-9.569, 1.917, 13.274], [-4.171, 5.724, 13.271], [-9.576, 5.724, 13.272], [-10.638, 1.918, 14.708], [-5.252, 1.906, 14.689], [-10.636, 5.736, 14.714], [-5.237, 5.726, 14.701], [-0.064, 7.631, 14.722], [-5.477, 7.634, 14.714], [-0.074, 3.821, 14.735], [-5.473, 3.825, 14.715], [-2.653, 0.006, 14.897], [-8.065, 0.003, 14.859], [-2.666, 3.815, 14.869], [-8.061, 3.818, 14.865], [-4.031, 1.913, 15.883], [-9.388, 1.894, 15.856], [-3.989, 5.742, 15.857], [-9.358, 5.724, 15.846], [-6.805, 7.51, 18.132], [-5.896, 12.405, 18.153], [-4.884, 9.634, 18.196], [-9.761, 8.181, 18.258], [-8.754, 5.392, 18.239], [-7.751, 10.256, 18.176], [-12.61, 8.87, 18.101], [-11.788, 6.137, 18.034], [-10.79, 11.027, 18.194], [-14.668, 6.827, 18.252], [-13.629, 11.632, 18.251], [-6.482, 9.178, 20.572], [-5.519, 6.407, 20.578], [-4.542, 11.278, 20.555], [-9.444, 9.892, 20.563], [-8.453, 7.109, 20.577], [-7.491, 11.96, 20.578], [-12.378, 10.547, 20.6], [-11.416, 7.78, 20.569], [-10.446, 12.673, 20.554], [-14.34, 8.498, 20.538], [-13.358, 5.711, 20.588], [-6.183, 10.849, 22.931], [-5.202, 8.072, 22.931], [-4.22, 5.296, 22.931], [-9.128, 11.543, 22.931], [-8.147, 8.766, 22.931], [-7.165, 5.99, 22.931], [-12.073, 12.237, 22.931], [-11.092, 9.46, 22.931], [-10.11, 6.684, 22.931], [-14.037, 10.154, 22.931], [-13.055, 7.378, 22.931], [-6.838, 7.609, 25.298], [-5.856, 12.468, 25.298], [-4.874, 9.692, 25.298], [-9.783, 8.304, 25.298], [-8.801, 5.527, 25.298], [-7.82, 10.386, 25.298], [-12.728, 8.998, 25.298], [-11.746, 6.221, 25.298], [-10.764, 11.08, 25.298], [-14.691, 6.915, 25.298], [-13.71, 11.774, 25.298]]}, "structure_relaxed_by_DFT": {"cell_angstrom": [[0.0, 7.636, 0.0], [-10.798, 0.0, 0.0], [0.0, 0.0, 30.798]], "elements": ["O", "O", "O", "O", "V", "V", "V", "V", "O", "O", "O", "O", "Sr", "Sr", "Sr", "Sr", "O", "O", "O", "O", "O", "O", "O", "O", "V", "V", "V", "V", "O", "O", "O", "O", "Sr", "Sr", "Sr", "Sr", "O", "O", "O", "O", "O", "O", "O", "O", "V", "V", "V", "V", "O", "O", "O", "O", "Sr", "Sr", "Sr", "Sr", "O", "O", "O", "O", "O", "O", "O", "O", "V", "V", "V", "V", "O", "O", "O", "O", "Sr", "Sr", "Sr", "Sr", "O", "O", "O", "O", "Au", "Au", "Au", "Au", "Au", "Au", "Au", "Au", "Au", "Au", "Au", "Au", "Au", "Au", "Au", "Au", "Au", "Au", "Au", "Au", "Au", "Au", "Au", "Au", "Au", "Au", "Au", "Au", "Au", "Au", "Au", "Au", "Au", "Au", "Au", "Au", "Au", "Au", "Au", "Au", "Au", "Au", "Au", "Au"], "positions_angstrom": [[-1.288, 1.91, 5.5], [-6.688, 1.91, 5.5], [-1.288, 5.728, 5.5], [-6.688, 5.728, 5.5], [-2.525, 1.918, 6.653], [-7.924, 1.918, 6.653], [-2.525, 5.735, 6.653], [-7.924, 5.735, 6.653], [-2.823, 7.634, 6.605], [-8.222, 7.634, 6.605], [-2.823, 3.816, 6.605], [-8.222, 3.816, 6.605], [-0.014, 0.004, 6.672], [-5.414, 0.004, 6.672], [-0.014, 3.822, 6.672], [-5.414, 3.822, 6.672], [-1.47, 1.909, 8.088], [-6.87, 1.909, 8.088], [-1.47, 5.727, 8.088], [-6.87, 5.727, 8.088], [-4.181, 1.909, 7.831], [-9.58, 1.909, 7.831], [-4.181, 5.727, 7.831], [-9.58, 5.727, 7.831], [-0.019, 1.908, 9.356], [-5.418, 1.908, 9.356], [-0.019, 5.726, 9.356], [-5.418, 5.726, 9.356], [-0.011, 0.0, 9.327], [-5.41, 0.0, 9.327], [-0.011, 3.818, 9.327], [-5.41, 3.818, 9.327], [-2.765, 0.0, 9.336], [-8.165, 0.0, 9.336], [-2.765, 3.818, 9.336], [-8.165, 3.818, 9.336], [-4.049, 1.909, 10.686], [-9.449, 1.909, 10.686], [-4.049, 5.727, 10.686], [-9.449, 5.727, 10.686], [-1.35, 1.909, 10.686], [-6.749, 1.909, 10.686], [-1.35, 5.727, 10.686], [-6.749, 5.727, 10.686], [-2.717, 1.909, 12.033], [-8.124, 1.911, 12.028], [-2.714, 5.725, 12.039], [-8.128, 5.725, 12.038], [-2.706, 7.636, 12.049], [-8.112, 7.636, 12.05], [-2.708, 3.817, 12.044], [-8.109, 3.818, 12.042], [-0.059, 7.632, 12.051], [-5.457, 7.634, 12.035], [-0.064, 3.821, 12.053], [-5.458, 3.822, 12.037], [-1.491, 1.914, 13.542], [-6.887, 1.912, 13.529], [-1.494, 5.722, 13.537], [-6.894, 5.721, 13.534], [-4.18, 1.91, 13.262], [-9.586, 1.919, 13.265], [-4.188, 5.724, 13.259], [-9.597, 5.719, 13.258], [-10.63, 1.906, 14.711], [-5.239, 1.916, 14.681], [-10.626, 5.727, 14.733], [-5.234, 5.738, 14.696], [-0.067, 7.632, 14.715], [-5.484, 7.635, 14.704], [-0.078, 3.82, 14.75], [-5.474, 3.815, 14.716], [-2.641, 0.001, 14.847], [-8.052, 0.005, 14.816], [-2.652, 3.821, 14.858], [-8.052, 3.811, 14.821], [-3.997, 1.901, 15.842], [-9.363, 1.89, 15.832], [-3.973, 5.748, 15.827], [-9.299, 5.728, 15.797], [-6.834, 7.496, 18.018], [-5.911, 12.415, 18.01], [-4.927, 9.624, 18.078], [-9.77, 8.146, 18.138], [-8.754, 5.348, 18.126], [-7.736, 10.242, 18.076], [-12.583, 8.849, 17.96], [-11.808, 6.107, 17.853], [-10.812, 11.024, 18.071], [-14.664, 6.812, 18.138], [-13.622, 11.582, 18.164], [-6.476, 9.154, 20.42], [-5.513, 6.394, 20.408], [-4.55, 11.281, 20.387], [-9.456, 9.891, 20.389], [-8.46, 7.106, 20.416], [-7.492, 11.946, 20.426], [-12.368, 10.515, 20.449], [-11.416, 7.753, 20.401], [-10.452, 12.669, 20.387], [-14.339, 8.499, 20.369], [-13.359, 5.699, 20.421], [-6.178, 10.864, 22.707], [-5.197, 8.087, 22.707], [-4.215, 5.31, 22.707], [-9.124, 11.558, 22.707], [-8.142, 8.781, 22.707], [-7.16, 6.004, 22.707], [-12.069, 12.252, 22.707], [-11.087, 9.475, 22.707], [-10.105, 6.699, 22.707], [-14.032, 10.169, 22.707], [-13.05, 7.393, 22.707], [-6.833, 7.624, 25.074], [-5.851, 12.483, 25.074], [-4.87, 9.707, 25.074], [-9.778, 8.318, 25.074], [-8.796, 5.542, 25.074], [-7.815, 10.401, 25.074], [-12.723, 9.013, 25.074], [-11.741, 6.236, 25.074], [-10.76, 11.095, 25.074], [-14.686, 6.93, 25.074], [-13.705, 11.789, 25.074]]}, "notes_on_the_results": {"known_limit": "There is no Hubbard U, and no spin unless the metal is a magnet, so the oxide's metal ions at the cut face may be poorly described. "}, "run_times": ["search of a film's placings with PET-MAD (124 atoms): 56 s on 16 vCPUs (AMD EPYC).", "r²SCAN+rVV10 relaxation of a slab, 5 runs (44 to 124 atoms): 48 to 420 s each on 16 vCPUs (AMD EPYC)."]}